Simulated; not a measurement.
{"series": "dmap* + H2O* → Hdmap* + OH* (Hdmap is 1-dimethylamino-2-propanol, C5H13NO) (dmap is 1-dimethylamino-2-propoxide, C5H12NO), on the clean faces of conductors", "what_changes": "the face", "about": "These values are gathered from the members' own records, and the series may have further members that aren't given here. A pair of members is compared in the methods that have both. The methods disagree on it if two put it in opposite orders, each by more than any stated margin, and it's otherwise too close to tell if one is within that margin. Signs are counted likewise. A percentage is null where the mean size is within the margin. Agreement between methods doesn't show that they're right.", "quantities": [{"quantity": "the reaction's energy, in eV", "methods_and_checks": ["Plane-wave PAW DFT. rev-vdW-DF2 made the structures and vibrations, from starts that learned potentials proposed, and r²SCAN+rVV10, optB88-vdW and RPBE are single points on those structures. optB88-vdW is close kin to rev-vdW-DF2, so their agreement shows little, and RPBE has no dispersion, so it binds large fragments too weakly. A star marks what is adsorbed. Each fragment is alone in its cell on a clean face, where a film that grows is crowded and rough. Energies are electronic, with no zero-point energy unless they say so. Against 9 binding energies of H, O and small molecules on Ru, Rh and Ir, derived from measurements, the mean absolute error was 0.33 eV (29% of the mean size) in rev-vdW-DF2, 0.49 (43%) in r²SCAN+rVV10, 0.33 (29%) in optB88-vdW and 0.29 (25%) in RPBE. In rev-vdW-DF2, all of them were too strong. RPBE's error is mostly that of NH₃ and two alkanes, which it binds too weakly or not at all. In rev-vdW-DF2, 7 differences between them of over 0.2 eV (0.61 on average) were 25% off, and 100% had the right sign. So rev-vdW-DF2 missed our pass mark (0.2 eV and 25%, with differences under 50% off and 85% right in sign). Trends between faces are barely tested. No measured case had a halogen, a precursor or a large ligand, or was on Mo or a compound."], "members": [{"member": "Cu(111)", "rev-vdW-DF2": 0.3, "r²SCAN+rVV10": 0.36, "optB88-vdW": 0.29, "RPBE": 0.2}, {"member": "Ni(111)", "rev-vdW-DF2": 0.37, "r²SCAN+rVV10": 0.5, "optB88-vdW": 0.37, "RPBE": 0.26}], "agreement": {"margin": 0.05, "all methods but RPBE": {"on_each_member's_sign": {"agree": 2, "disagree": 0}, "on_each_pair's_order": {"agree": 1, "disagree": 0}}, "all methods": {"on_each_member's_sign": {"agree": 2, "disagree": 0}, "on_each_pair's_order": {"agree": 1, "disagree": 0}}, "r²SCAN+rVV10 against rev-vdW-DF2": {"on_each_member's_sign": {"agree": 2, "disagree": 0}, "on_each_pair's_order": {"agree": 1, "disagree": 0}, "mean_difference": 0.095, "mean_absolute_difference_as_percent_of_the_mean_size": 28.4, "mean_absolute_difference_in_changes_between_members_as_percent_of_their_mean_size": 100.0}, "optB88-vdW against rev-vdW-DF2": {"on_each_member's_sign": {"agree": 2, "disagree": 0}, "on_each_pair's_order": {"agree": 1, "disagree": 0}, "mean_difference": -0.005, "mean_absolute_difference_as_percent_of_the_mean_size": 1.5, "mean_absolute_difference_in_changes_between_members_as_percent_of_their_mean_size": 14.3}, "RPBE against rev-vdW-DF2": {"on_each_member's_sign": {"agree": 2, "disagree": 0}, "on_each_pair's_order": {"agree": 1, "disagree": 0}, "mean_difference": -0.105, "mean_absolute_difference_as_percent_of_the_mean_size": 31.3, "mean_absolute_difference_in_changes_between_members_as_percent_of_their_mean_size": 14.3}}}, {"quantity": "the barrier, as the rise from the reactants to the highest of them, the top and the products, in eV", "methods_and_checks": ["Plane-wave PAW DFT. rev-vdW-DF2 made the structures and vibrations, from starts that learned potentials proposed, and r²SCAN+rVV10, optB88-vdW and RPBE are single points on those structures. optB88-vdW is close kin to rev-vdW-DF2, so their agreement shows little, and RPBE has no dispersion, so it binds large fragments too weakly. A star marks what is adsorbed. Each fragment is alone in its cell on a clean face, where a film that grows is crowded and rough. Energies are electronic, with no zero-point energy unless they say so. Against 15 barriers of small molecules on Ru, Rh, Ir and NiAl, derived from measurements (three are those of functionals that match molecular beams, one of them RPBE), the mean absolute error was 0.41 eV (46% of the mean size) in rev-vdW-DF2, 0.50 (55%) in r²SCAN+rVV10, 0.35 (39%) in optB88-vdW and 0.16 (18%) in RPBE. On average rev-vdW-DF2 put the 7 from the gas 0.56 eV (77%) too low, the 5 splittings on the surface 0.29 eV (31%) too low and the 3 recombinations 0.28 eV (22%) too high. In rev-vdW-DF2, 29 differences between them of over 0.2 eV (0.87 on average) were 58% off, and 86% had the right sign. So rev-vdW-DF2 missed our pass mark (0.2 eV and 25%, with differences under 50% off and 85% right in sign). RPBE met it. Trends between faces are barely tested. No measured case had a halogen, a precursor or a large ligand, or was on Mo or a silicide."], "members": [{"member": "Cu(111)", "rev-vdW-DF2": 0.3, "r²SCAN+rVV10": 0.36, "optB88-vdW": 0.29, "RPBE": 0.22}, {"member": "Ni(111)", "rev-vdW-DF2": 0.47, "r²SCAN+rVV10": 0.59, "optB88-vdW": 0.44, "RPBE": 0.47}], "agreement": {"margin": 0.05, "all methods but RPBE": {"on_each_member's_sign": {"agree": 2, "disagree": 0}, "on_each_pair's_order": {"agree": 1, "disagree": 0}}, "all methods": {"on_each_member's_sign": {"agree": 2, "disagree": 0}, "on_each_pair's_order": {"agree": 1, "disagree": 0}}, "r²SCAN+rVV10 against rev-vdW-DF2": {"on_each_member's_sign": {"agree": 2, "disagree": 0}, "on_each_pair's_order": {"agree": 1, "disagree": 0}, "mean_difference": 0.09, "mean_absolute_difference_as_percent_of_the_mean_size": 23.4, "mean_absolute_difference_in_changes_between_members_as_percent_of_their_mean_size": 35.3}, "optB88-vdW against rev-vdW-DF2": {"on_each_member's_sign": {"agree": 2, "disagree": 0}, "on_each_pair's_order": {"agree": 1, "disagree": 0}, "mean_difference": -0.02, "mean_absolute_difference_as_percent_of_the_mean_size": 5.2, "mean_absolute_difference_in_changes_between_members_as_percent_of_their_mean_size": 11.8}, "RPBE against rev-vdW-DF2": {"on_each_member's_sign": {"agree": 2, "disagree": 0}, "on_each_pair's_order": {"agree": 1, "disagree": 0}, "mean_difference": -0.04, "mean_absolute_difference_as_percent_of_the_mean_size": 10.4, "mean_absolute_difference_in_changes_between_members_as_percent_of_their_mean_size": 47.1}}}]}